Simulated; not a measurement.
{"formula": "C12H20MnN6O8S2", "space_group": "C2/m", "property": "Bader charges", "method": {"name": "r²SCAN+rVV10, with Bader's analysis of the density", "program": "our DFT code", "known_error": "In our tests on over 100 crystals, our DFT code's and VASP's mean charges of an element differed by 0.01 e in the median, and by about 0.3 e at most, in perchlorates, where our DFT code's match a calculation with all the electrons."}, "notes": ["Sites are numbered by element in the order of the structure's list, and are given only where an element's atoms differ by 0.05 e or more.", "A Bader charge is not an oxidation state: in a salt it's usually smaller, and in an alloy it also counts how the atoms share the space.", "Our own script averages the atoms' charges, and gives any maximum of the density on a bond between two like atoms of a non-metal or metalloid to those atoms.", "The remaining notes are on the crystal's structure and ground state.", "Without a U, the gap in r²SCAN+rVV10 of a compound with moments on an open d shell can be several times too narrow.", "r²SCAN+rVV10 can choose the wrong magnetic order, or give one to a crystal that really has none."], "caution": "The crystal's structure or ground state is in some doubt; see the notes after the results.", "values": {"mean_charges_e": {"Mn": 1.6, "C": 0.4, "O": -0.96, "N": -0.95, "H": 0.33, "S": 0.17}, "charges_of_unlike_sites_e": {"C1": 0.01, "C2": 0.48, "C3": 0.49, "C4": 0.49, "C5": 0.46, "C6": 0.49, "O1": -0.64, "O2": -0.65, "O3": -1.27, "N1": -1.46, "N2": -0.68, "N3": -0.71, "H1": 0.08, "H2": 0.17, "H3": 0.17, "H4": 0.2, "H5": 0.63, "H6": 0.63, "H7": 0.08}, "mean_basin_volumes_Å3": {"Mn": 10.0, "C": 10.0, "O": 16.9, "N": 12.6, "H": 4.3, "S": 32.0}}, "structure": {"cell": {"a": 16.832, "b": 6.565, "c": 10.025, "beta": 113.36}, "sites": [["Mn", "2a", 0, 0, 0], ["C", "4i", 0.1021, 0, 0.4626], ["C", "4i", 0.1841, 0, 0.5924], ["C", "4i", 0.2105, 0, 0.188], ["C", "4i", 0.2519, 0, 0.8477], ["C", "4i", 0.2648, 0, 0.5882], ["C", "4i", 0.3317, 0, 0.842], ["O", "4i", 0.1037, 0, 0.7309], ["O", "4i", 0.4129, 0, 0.702], ["O", "8j", 0.0333, 0.2398, 0.8776], ["N", "4i", 0.1343, 0, 0.1448], ["N", "4i", 0.1788, 0, 0.7249], ["N", "4i", 0.3379, 0, 0.7115], ["H", "4i", 0.1142, 0, 0.3637], ["H", "4i", 0.244, 0, 0.9495], ["H", "4i", 0.275, 0, 0.4879], ["H", "4i", 0.3909, 0, 0.9388], ["H", "8j", 0.0129, 0.3249, 0.1911], ["H", "8j", 0.0664, 0.185, 0.8247], ["H", "8j", 0.0637, 0.1335, 0.4642], ["S", "4i", 0.3152, 0, 0.2479]], "relaxed_in": "r²SCAN+rVV10", "starting_structure": "a measured one from the Crystallography Open Database"}, "ground_state": {"method": "r²SCAN+rVV10", "program": "our DFT code", "energy_above_hull_meV_per_atom": 324, "magnetic_order": "ferromagnetic", "kind_of_order_is_decided_in_this_method": false}, "notes_on_the_results": {"notes": ["The basins leave out 3% of the cell, where the density is under 0.001 electrons per bohr³.", "The remaining notes are on the crystal's structure and ground state.", "Its volume ends 7% smaller than in the measured structure from which it began. The calculation leaves out thermal and zero-point expansion.", "The magnetic order is undecided, since the lowest states are too close to rank with confidence."]}, "run_times": {"this_property": ["Our DFT code, r²SCAN+rVV10 single point with Bader charges (49 atoms, 72 k-points, spin-polarised): 88 s on 16 vCPUs (AMD EPYC)."]}}